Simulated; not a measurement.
{"material": "amorphous Al₇₈B₁₀Li₇Si₅ oxide", "family": "silicate glasses and oxynitrides", "design": {"base": "Al", "second": "Si", "second_percent": 5, "third": "Li", "third_percent": 7, "fourth": "B", "fourth_percent": 10, "nitrogen": 0}, "nominal_atomic_percent": {"Al": 31.77, "B": 4.07, "Li": 2.85, "O": 59.27, "Si": 2.04}, "method": "One cell of this glass, which learned potentials quenched from the melt and DFT then relaxed. One cell's values scatter about the glass's. Springs kept the hot anions from pairing. So fast a quench leaves more disorder than a real glass has, and the composition may really crystallise or unmix. VASP then calculated the cells in r²SCAN+rVV10 at one k-point, without spin. A cell counts as relaxed if no force is over 0.15 eV/Å. A learned potential proposes how the ions follow a strain or a field, and directions in which it slides are pinned. That can leave one cell's modulus a fifth too high. The moduli are Voigt's averages, an upper bound. Neighbours are counted within 1.32 times the cation's usual distance to its three nearest anions, and their means are over the cations. The mean bond length averages each kind of bond's median. The formation energy is from the elements' crystals and molecules, whose runs had their own cutoff and k-meshes, with no correction. The electrons' responses are plain r²SCAN's. The spectrum is of independent electrons on a finer mesh, with the empty bands raised by HSE06's shift. Tauc's line is fitted where α is 30,000 to 200,000 per cm, and no gap is given where it ends well below the cells' lowest transitions. The index is at 633 nm, from ε∞ in a finite field, with that spectrum's dispersion.", "check_against_measurements": {"summary": "Against measurements on dense films and bulk glasses of oxides and oxynitrides, this method's mean error, and its root-mean-square error in a change, were: density 1% low and 5% (45 cases); Young's modulus 18% low and 21% (29 cases); index 1% high and 3% (34 cases); dielectric constant κ 3% low and 37% (76 cases); Tauc gap 13% low and 23% (31 cases, and 1 with no value). Over amorphous materials of all sorts, they were 1% high and 2% for 50 bond lengths, and 1% high and 13% for 53 coordination numbers. No formation energy or thermal conductivity was compared.", "properties": {"density": {"bar": "met", "least_change_taken_as_resolved": "12%"}, "Young's modulus": {"bar": "missed, with an error in a change of 21% (23% among films), against a bar of 11% and 64% for predicting no change", "least_change_taken_as_resolved": "26%"}, "refractive index": {"bar": "missed, with an error in a change of 4.1% among films, against a bar of 3.5% and 19% for predicting no change", "least_change_taken_as_resolved": "7%"}, "dielectric constant κ": {"bar": "missed, with an error in a change of 37% (45% among films), against a bar of 15% and 90% for predicting no change", "least_change_taken_as_resolved": "45%"}, "Tauc gap": {"bar": "missed, with an error in a change of 23%, against a bar of 9% and 39% for predicting no change", "least_change_taken_as_resolved": "26%"}, "mean bond length": {"bar": "missed, with an error in a change of 2.7% among films, against a bar of 2% and 22% for predicting no change", "least_change_taken_as_resolved": "4%"}, "mean coordination number": {"bar": "missed, with an error in a change of 13% (15% among films), against a bar of 10% and 69% for predicting no change", "least_change_taken_as_resolved": "17%"}}}, "atoms_in_the_cell": {"Al": 31, "B": 4, "Li": 3, "O": 58, "Si": 2}, "density_g_per_cm3": 2.798, "youngs_modulus_gpa": 112.697, "mean_coordination": 4.225, "mean_bond_length_angstrom": 1.766, "formation_energy_ev_per_atom": -3.087, "bulk_modulus_gpa": 93.048, "shear_modulus_gpa": 43.407, "failures": [], "structure_from_the_learned_potential": {"cubic_cell_side_angstrom": 10.381, "positions_angstrom": {"Al": [[1.532, 0.281, 0.882], [2.965, 3.022, 4.776], [0.312, 1.628, 3.204], [7.315, 0.341, 7.568], [5.726, 2.332, 5.978], [8.792, 3.137, 7.233], [3.867, 0.466, 6.677], [8.02, 1.325, 4.797], [5.018, 9.675, 1.486], [4.21, 1.907, 1.111], [7.483, 8.775, 10.144], [8.604, 6.034, 6.004], [4.145, 7.195, 3.172], [7.99, 8.839, 5.095], [9.043, 6.727, 0.857], [1.578, 6.445, 2.678], [0.948, 4.591, 6.493], [0.517, 4.876, 9.386], [3.024, 7.794, 0.322], [10.361, 8.852, 3.352], [5.722, 6.554, 0.792], [9.615, 4.772, 3.072], [8.096, 2.805, 1.94], [5.001, 4.385, 2.426], [1.288, 0.172, 8.11], [6.355, 5.023, 7.323], [9.559, 1.934, 9.548], [0.279, 8.24, 9.717], [2.503, 8.325, 5.265], [4.166, 5.12, 5.614], [0.235, 7.832, 6.546]], "B": [[5.43, 3.87, 9.9], [0.439, 1.817, 5.646], [6.227, 1.708, 3.076], [5.925, 7.181, 5.375]], "Li": [[5.113, 9.78, 4.367], [8.129, 10.134, 2.02], [4.608, 1.017, 8.982]], "O": [[7.778, 10.345, 5.904], [10.27, 6.468, 9.875], [3.86, 2.018, 5.854], [7.245, 9.355, 8.574], [8.855, 5.494, 4.386], [9.528, 3.021, 2.963], [4.709, 6.701, 4.923], [10.331, 3.162, 6.182], [5.947, 1.452, 4.442], [4.147, 4.16, 3.992], [6.35, 8.33, 4.85], [9.813, 1.212, 4.755], [8.87, 7.827, 6.175], [4.194, 5.839, 7.328], [2.518, 7.109, 3.991], [8.84, 5.107, 1.546], [9.205, 8.584, 0.293], [4.756, 8.055, 0.392], [8.679, 9.116, 3.542], [0.773, 8.701, 4.993], [6.675, 9.7, 0.974], [8.589, 1.992, 0.547], [1.301, 2.103, 1.703], [10.37, 6.027, 6.482], [0.582, 10.317, 2.464], [5.427, 6.149, 2.505], [2.954, 6.661, 1.655], [3.458, 3.351, 1.821], [4.958, 2.578, 10.07], [0.445, 8.897, 8.067], [4.391, 8.88, 2.89], [5.239, 4.81, 0.545], [7.589, 2.551, 5.989], [6.099, 4.267, 8.836], [5.471, 4.052, 6.171], [0.633, 0.826, 9.699], [0.072, 7.278, 2.393], [5.258, 1.069, 2.226], [1.715, 5.061, 8.053], [3.663, 9.545, 5.566], [3.036, 0.23, 8.178], [3.393, 0.391, 0.778], [9.908, 3.541, 8.817], [2.14, 7.373, 6.722], [1.485, 2.16, 4.466], [0.941, 1.038, 6.665], [2.456, 4.482, 5.654], [1.578, 4.28, 0.205], [7.311, 7.01, 0.251], [1.624, 8.9, 0.333], [5.609, 0.974, 7.261], [7.652, 1.314, 2.983], [6.362, 3.184, 2.508], [8.122, 4.788, 7.216], [8.533, 1.546, 8.143], [2.657, 7.058, 9.232], [6.668, 6.453, 6.262], [1.174, 4.692, 2.747]], "Si": [[2.775, 6.347, 7.843], [1.839, 3.637, 1.598]]}}, "structure_relaxed_by_dft": {"cubic_cell_side_angstrom": 10.38, "positions_angstrom": {"Al": [[1.531, 0.281, 0.878], [2.968, 3.021, 4.771], [0.313, 1.623, 3.203], [7.314, 0.343, 7.572], [5.726, 2.34, 5.982], [8.789, 3.144, 7.237], [3.877, 0.464, 6.682], [8.015, 1.327, 4.8], [5.008, 9.67, 1.476], [4.208, 1.904, 1.126], [7.485, 8.774, 10.148], [8.602, 6.037, 6.012], [4.139, 7.189, 3.169], [7.994, 8.845, 5.096], [9.041, 6.724, 0.86], [1.577, 6.441, 2.674], [0.95, 4.592, 6.491], [0.518, 4.878, 9.38], [3.021, 7.787, 0.323], [10.365, 8.85, 3.347], [5.721, 6.556, 0.789], [9.614, 4.77, 3.076], [8.098, 2.804, 1.941], [5.007, 4.392, 2.427], [1.29, 0.171, 8.107], [6.341, 5.035, 7.325], [9.559, 1.932, 9.545], [0.278, 8.241, 9.72], [2.506, 8.323, 5.26], [4.168, 5.121, 5.608], [0.238, 7.834, 6.547]], "B": [[5.43, 3.867, 9.902], [0.439, 1.814, 5.646], [6.228, 1.705, 3.076], [5.924, 7.186, 5.363]], "Li": [[5.099, 9.798, 4.344], [8.14, 10.135, 2.011], [4.592, 1.014, 9.0]], "O": [[7.773, 10.346, 5.909], [10.27, 6.468, 9.874], [3.864, 2.011, 5.845], [7.237, 9.355, 8.578], [8.858, 5.492, 4.393], [9.528, 3.023, 2.965], [4.704, 6.703, 4.92], [10.334, 3.163, 6.188], [5.956, 1.463, 4.448], [4.146, 4.164, 3.987], [6.354, 8.333, 4.832], [9.807, 1.214, 4.754], [8.869, 7.83, 6.179], [4.205, 5.842, 7.328], [2.512, 7.101, 3.989], [8.84, 5.103, 1.548], [9.204, 8.586, 0.297], [4.754, 8.05, 0.388], [8.686, 9.119, 3.546], [0.772, 8.698, 4.991], [6.67, 9.69, 0.983], [8.602, 1.984, 0.554], [1.294, 2.101, 1.697], [10.368, 6.029, 6.496], [0.588, 10.314, 2.463], [5.43, 6.155, 2.506], [2.957, 6.646, 1.652], [3.455, 3.357, 1.819], [4.961, 2.574, 10.085], [0.448, 8.893, 8.068], [4.365, 8.877, 2.876], [5.244, 4.813, 0.546], [7.59, 2.554, 5.996], [6.095, 4.258, 8.829], [5.472, 4.057, 6.167], [0.632, 0.823, 9.693], [0.074, 7.278, 2.391], [5.252, 1.059, 2.238], [1.718, 5.057, 8.048], [3.666, 9.542, 5.57], [3.039, 0.232, 8.181], [3.39, 0.392, 0.774], [9.905, 3.541, 8.815], [2.142, 7.368, 6.714], [1.49, 2.16, 4.457], [0.941, 1.027, 6.662], [2.458, 4.479, 5.653], [1.575, 4.285, 0.203], [7.313, 7.008, 0.255], [1.623, 8.896, 0.338], [5.612, 0.979, 7.263], [7.657, 1.313, 2.985], [6.362, 3.18, 2.496], [8.115, 4.796, 7.221], [8.526, 1.551, 8.145], [2.661, 7.054, 9.232], [6.67, 6.458, 6.255], [1.168, 4.692, 2.747]], "Si": [[2.778, 6.345, 7.842], [1.835, 3.636, 1.595]]}}, "run_times": ["melt and quench on the learned potential PET-MAD-S 1.6 (with VASP's single points, to correct its pressure), 6 runs (98 to 103 atoms): 3,442 to 3,613 s each on 4 vCPUs (Intel Xeon).", "r²SCAN+rVV10 relaxation in VASP, 6 runs (98 to 103 atoms): 218 to 301 s each on 16 vCPUs (AMD EPYC, Intel Xeon).", "r²SCAN response to a field in VASP, 4 runs (98 to 103 atoms): 403 to 810 s each on 16 vCPUs (AMD EPYC, Intel Xeon).", "r²SCAN+rVV10 force constants in VASP, 4 runs (98 to 103 atoms): 568 to 941 s each on 16 vCPUs (AMD EPYC).", "r²SCAN+rVV10 elastic constants in VASP, 6 runs (98 to 103 atoms): 676 to 1,007 s each on 16 vCPUs (AMD EPYC, Intel Xeon).", "HSE06 levels in VASP, 4 runs (98 to 103 atoms): 79 to 141 s each on 16 vCPUs (AMD EPYC, Intel Xeon).", "r²SCAN optical spectrum in VASP, 4 runs (98 to 103 atoms): 390 to 502 s each on 16 vCPUs (AMD EPYC)."]}